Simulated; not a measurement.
{"formula": "TaFeGa", "space_group": "Imma", "property": "Bader charges", "method": {"name": "r²SCAN, with Bader's analysis of the density", "program": "our DFT code", "known_error": "In our tests on over 100 crystals, our DFT code's and VASP's mean charges of an element differed by 0.01 e in the median, and by about 0.3 e at most, in perchlorates, where our DFT code's match a calculation with all the electrons."}, "notes": ["A Bader charge is not an oxidation state: in a salt it's usually smaller, and in an alloy it also counts how the atoms share the space.", "Our own script averages the atoms' charges, and gives any maximum of the density on a bond between two like atoms of a non-metal or metalloid to those atoms.", "Electrons between the atoms, as in an electride, count as an atom's unless the density has a maximum there.", "The values leave out spin–orbit coupling.", "The remaining notes are on the crystal's structure and ground state.", "r²SCAN puts the magnetic metals Cr, Fe and Co too low in energy beside many of their compounds, so one that has been made can seem unstable, most of all where that element is among its competing phases.", "r²SCAN can give a metal moments that are too large, or that the real one lacks, and can choose the wrong order."], "caution": "The crystal's structure or ground state is in some doubt; see the notes after the results.", "values": {"mean_charges_e": {"Ta": 0.73, "Fe": -0.33, "Ga": -0.4}, "mean_basin_volumes_Å3": {"Ta": 16.0, "Fe": 12.8, "Ga": 13.8}}, "structure": {"cell": {"a": 4.873, "b": 5.005, "c": 6.984}, "sites": [["Ta", "4e", 0, 0.25, 0.625], ["Fe", "4c", 0.25, 0.25, 0.25], ["Ga", "4a", 0, 0, 0]], "relaxed_in": "r²SCAN", "starting_structure": "a calculated one from the Alexandria database"}, "ground_state": {"method": "r²SCAN", "program": "our DFT code", "energy_above_hull_meV_per_atom": 4, "magnetic_order": "ferromagnetic", "kind_of_order_is_decided_in_this_method": false}, "notes_on_the_results": {"notes": ["The remaining notes are on the crystal's structure and ground state.", "The magnetic order is undecided, since the lowest states are too close to rank with confidence."]}, "run_times": {"this_property": ["Our DFT code, r²SCAN single point with Bader charges (6 atoms, 1,152 k-points, spin-polarised): 26 s on 16 vCPUs (AMD EPYC)."]}}